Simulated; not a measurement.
{"formula": "Na2BaMg(PO4)2", "space_group": "P-3m1", "property": "spin–orbit splittings at the band edges", "method": {"name": "r²SCAN with spin–orbit coupling", "program": "dft", "known_error": "In our tests on 11 semiconductors with no atom heavier than tellurium, r²SCAN's split-off energies were typically 5% under the measured ones (in Carrier and Wei, arXiv:cond-mat/0403409), while its gaps are usually too narrow, and its spin splittings have had only one test against measurement (Sakano et al., arXiv:1205.3005)."}, "notes": ["The bands, and so the gap, were made self-consistent with spin–orbit coupling, with no atom moved.", "The crystal has an inversion, which with time reversal keeps every level twofold, so no band's spins are split.", "The remaining notes are on the crystal's structure and ground state.", "A measured crystal that otherwise matches it is reported with a distortion to a lower symmetry, which the calculated one lacks.", "The gap in r²SCAN is typically 20 to 30% too narrow, by our tests."], "caution": "The crystal's structure or ground state is in some doubt; see the notes after the results.", "structure": {"cell": {"a": 5.329, "c": 6.941}, "sites": [["Na", "2d", "1/3", "2/3", 0.322], ["Ba", "1a", 0, 0, 0], ["Mg", "1b", 0, 0, 0.5], ["P", "2d", "1/3", "2/3", 0.7593], ["O", "2d", "1/3", "2/3", 0.9793], ["O", "6i", 0.1771, 0.8229, 0.6798]], "relaxed_in": "r²SCAN", "starting_structure": "a calculated one from the Materials Project"}, "values": {"r²SCAN_gap_without_the_coupling_eV": 5.87, "r²SCAN_gap_with_the_coupling_eV": 5.87, "valence_top_at": "K", "conduction_bottom_at": "Γ", "valence_spin_splitting_meV": 0, "valence_spin_splitting_coefficient_α_eV_Å": 0, "conduction_spin_splitting_meV": 0, "conduction_spin_splitting_coefficient_α_eV_Å": 0}, "ground_state": {"method": "r²SCAN", "program": "dft", "energy_above_hull_meV_per_atom": 5, "magnetic_order": "none"}, "notes_on_the_results": {"notes": ["Without the coupling, neither edge is a threefold level that lies clear of the other bands, so no split-off energy is given.", "The remaining notes are on the crystal's structure and ground state.", "The crystal lies 5 meV per atom above another structure of this formula, a measured one (COD 1548211) in space group P-3."]}, "run_times": {"this_property": ["r²SCAN+SOC single point with band energies (14 atoms, 72 k-points, with a search for the band edges over many further k-points): 8 s on 16 vCPUs (AMD EPYC)."]}}